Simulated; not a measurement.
{"series": "Ions by the loss of CH2NH2 from the primary amines RNH2, in the gas", "what_changes": "the group R", "about": "These values are gathered from the members' own records, and the series may have further members that aren't given here. A pair of members is compared in the methods that have both. The methods disagree on it if two put it in opposite orders, each by more than any stated margin, and it's otherwise too close to tell if one is within that margin. Signs are counted likewise. A percentage is null where the mean size is within the margin. Agreement between methods doesn't show that they're right.", "quantities": [{"quantity": "the threshold at 0 K of dissociative attachment, with the electron on what is lost, in eV", "methods_and_checks": ["A threshold is the least energy that an electron has to bring for the parts at rest, with no barrier or resonance calculated, and a negative one means that the step gives out energy. Single points in PySCF, in a triple-zeta basis with diffuse functions (quadruple zeta for CCSD(T)), on ωB97X-D3(BJ) structures, with a shared spin–orbit shift and, unless the value is vertical, zero-point energy. A member may never have been made. Each ion has the lowest form that any start reached. Other isomers weren't searched for, and may lie lower. Thresholds of attachment aren't checked against measurements."], "members": [{"member": "e⁻ + nPrNH2 → C2H5 + CH2NH2⁻", "ωB97M-V": 3.95, "PBE0-D3(BJ)": 3.98, "r²SCAN-D4": 3.77, "B2GP-PLYP-D3(BJ)": 3.94, "CCSD(T)": 3.94}, {"member": "e⁻ + nBuNH2 → nPr + CH2NH2⁻", "ωB97M-V": 3.96, "PBE0-D3(BJ)": 3.99, "r²SCAN-D4": 3.78, "B2GP-PLYP-D3(BJ)": 3.96, "CCSD(T)": 3.96}, {"member": "e⁻ + nHexNH2 → CH3CH2CH2CH2CH2 + CH2NH2⁻", "ωB97M-V": 3.99, "PBE0-D3(BJ)": 4.02, "r²SCAN-D4": 3.8, "B2GP-PLYP-D3(BJ)": 3.99, "CCSD(T)": 3.99}], "agreement": {"margin": 0.05, "all methods": {"on_each_member's_sign": {"agree": 3, "disagree": 0}, "on_each_pair's_order": {"agree": 0, "disagree": 0, "too_close_to_tell": 3}}, "PBE0-D3(BJ) against ωB97M-V": {"on_each_member's_sign": {"agree": 3, "disagree": 0}, "on_each_pair's_order": {"agree": 0, "disagree": 0, "too_close_to_tell": 3}, "mean_difference": 0.03, "mean_absolute_difference_as_percent_of_the_mean_size": 0.8, "mean_absolute_difference_in_changes_between_members_as_percent_of_their_mean_size": null}, "r²SCAN-D4 against ωB97M-V": {"on_each_member's_sign": {"agree": 3, "disagree": 0}, "on_each_pair's_order": {"agree": 0, "disagree": 0, "too_close_to_tell": 3}, "mean_difference": -0.183, "mean_absolute_difference_as_percent_of_the_mean_size": 4.6, "mean_absolute_difference_in_changes_between_members_as_percent_of_their_mean_size": null}, "B2GP-PLYP-D3(BJ) against ωB97M-V": {"on_each_member's_sign": {"agree": 3, "disagree": 0}, "on_each_pair's_order": {"agree": 0, "disagree": 0, "too_close_to_tell": 3}, "mean_difference": -0.00333, "mean_absolute_difference_as_percent_of_the_mean_size": 0.1, "mean_absolute_difference_in_changes_between_members_as_percent_of_their_mean_size": null}, "CCSD(T) against ωB97M-V": {"on_each_member's_sign": {"agree": 3, "disagree": 0}, "on_each_pair's_order": {"agree": 0, "disagree": 0, "too_close_to_tell": 3}, "mean_difference": -0.00333, "mean_absolute_difference_as_percent_of_the_mean_size": 0.1, "mean_absolute_difference_in_changes_between_members_as_percent_of_their_mean_size": null}}}, {"quantity": "the threshold at 0 K of dissociative ionisation, in eV", "methods_and_checks": ["A threshold is the least energy that an electron has to bring for the parts at rest, with no barrier or resonance calculated, and a negative one means that the step gives out energy. Single points in PySCF, in a triple-zeta basis with diffuse functions (quadruple zeta for CCSD(T)), on ωB97X-D3(BJ) structures, with a shared spin–orbit shift and, unless the value is vertical, zero-point energy. A member may never have been made. Each ion has the lowest form that any start reached. Other isomers weren't searched for, and may lie lower. The check that follows covers only the members that are marked as within it. On 16 measured thresholds of dissociative ionisation (of halomethanes, three hydrides and three carbonyls), ωB97M-V is off by a mean of 0.25 eV (2.1%), which passes the limit of 3% that was set beforehand, as do its trends."], "members": [{"member": "e⁻ + nPrNH2 → C2H5⁺ + CH2NH2 + 2 e⁻", "note": "It's within the check.", "ωB97M-V": 11.39, "PBE0-D3(BJ)": 11.44, "r²SCAN-D4": 11.32, "B2GP-PLYP-D3(BJ)": 11.4, "CCSD(T)": 11.54}, {"member": "e⁻ + nBuNH2 → nPr⁺ (rearranged) + CH2NH2 + 2 e⁻", "note": "nPr⁺ has 1 stretched or broken C–H bond (1.97 Å) and 1 new C–H contact at a bonding distance (1.12 Å). So this value isn't comparable with an intact ion's.", "ωB97M-V": 10.5, "PBE0-D3(BJ)": 10.49, "r²SCAN-D4": 10.3, "B2GP-PLYP-D3(BJ)": 10.51, "CCSD(T)": 10.75}, {"member": "e⁻ + nHexNH2 → CH3CH2CH2CH2CH2⁺ (rearranged) + CH2NH2 + 2 e⁻", "note": "CH3CH2CH2CH2CH2⁺ has 1 stretched or broken C–H bond (2.05 Å) and 1 new C–H contact at a bonding distance (1.11 Å). So this value isn't comparable with an intact ion's.", "ωB97M-V": 10.27, "PBE0-D3(BJ)": 10.2, "r²SCAN-D4": 10.02, "B2GP-PLYP-D3(BJ)": 10.26, "CCSD(T)": 10.46}, {"member": "e⁻ + H2NCH2CH2NH2 → CH2NH2⁺ + CH2NH2 + 2 e⁻", "note": "It's within the check.", "ωB97M-V": 9.39, "PBE0-D3(BJ)": 9.41, "r²SCAN-D4": 9.27, "B2GP-PLYP-D3(BJ)": 9.32, "CCSD(T)": 9.45}], "agreement": {"margin": 0.05, "all methods": {"on_each_member's_sign": {"agree": 4, "disagree": 0}, "on_each_pair's_order": {"agree": 6, "disagree": 0}}, "PBE0-D3(BJ) against ωB97M-V": {"on_each_member's_sign": {"agree": 4, "disagree": 0}, "on_each_pair's_order": {"agree": 6, "disagree": 0}, "mean_difference": -0.0025, "mean_absolute_difference_as_percent_of_the_mean_size": 0.4, "mean_absolute_difference_in_changes_between_members_as_percent_of_their_mean_size": 6.3}, "r²SCAN-D4 against ωB97M-V": {"on_each_member's_sign": {"agree": 4, "disagree": 0}, "on_each_pair's_order": {"agree": 6, "disagree": 0}, "mean_difference": -0.16, "mean_absolute_difference_as_percent_of_the_mean_size": 1.5, "mean_absolute_difference_in_changes_between_members_as_percent_of_their_mean_size": 10.0}, "B2GP-PLYP-D3(BJ) against ωB97M-V": {"on_each_member's_sign": {"agree": 4, "disagree": 0}, "on_each_pair's_order": {"agree": 6, "disagree": 0}, "mean_difference": -0.015, "mean_absolute_difference_as_percent_of_the_mean_size": 0.2, "mean_absolute_difference_in_changes_between_members_as_percent_of_their_mean_size": 4.2}, "CCSD(T) against ωB97M-V": {"on_each_member's_sign": {"agree": 4, "disagree": 0}, "on_each_pair's_order": {"agree": 6, "disagree": 0}, "mean_difference": 0.162, "mean_absolute_difference_as_percent_of_the_mean_size": 1.6, "mean_absolute_difference_in_changes_between_members_as_percent_of_their_mean_size": 9.8}}}, {"quantity": "the threshold at 0 K of dissociative attachment, with the electron on what remains, in eV", "methods_and_checks": ["A threshold is the least energy that an electron has to bring for the parts at rest, with no barrier or resonance calculated, and a negative one means that the step gives out energy. Single points in PySCF, in a triple-zeta basis with diffuse functions (quadruple zeta for CCSD(T)), on ωB97X-D3(BJ) structures, with a shared spin–orbit shift and, unless the value is vertical, zero-point energy. A member may never have been made. Each ion has the lowest form that any start reached. Other isomers weren't searched for, and may lie lower. Thresholds of attachment aren't checked against measurements."], "members": [{"member": "e⁻ + nPrNH2 → C2H5⁻ + CH2NH2", "ωB97M-V": 3.64, "PBE0-D3(BJ)": 3.66, "r²SCAN-D4": 3.47, "B2GP-PLYP-D3(BJ)": 3.65, "CCSD(T)": 3.67}, {"member": "e⁻ + nBuNH2 → nPr⁻ + CH2NH2", "ωB97M-V": 3.49, "PBE0-D3(BJ)": 3.47, "r²SCAN-D4": 3.26, "B2GP-PLYP-D3(BJ)": 3.46, "CCSD(T)": 3.49}, {"member": "e⁻ + nHexNH2 → CH3CH2CH2CH2CH2⁻ + CH2NH2", "ωB97M-V": 3.46, "PBE0-D3(BJ)": 3.48, "r²SCAN-D4": 3.26, "B2GP-PLYP-D3(BJ)": 3.47, "CCSD(T)": 3.47}, {"member": "e⁻ + H2NCH2CH2NH2 → CH2NH2⁻ + CH2NH2", "ωB97M-V": 3.7, "PBE0-D3(BJ)": 3.73, "r²SCAN-D4": 3.55, "B2GP-PLYP-D3(BJ)": 3.71, "CCSD(T)": 3.73}], "agreement": {"margin": 0.05, "all methods": {"on_each_member's_sign": {"agree": 4, "disagree": 0}, "on_each_pair's_order": {"agree": 5, "disagree": 0, "too_close_to_tell": 1}}, "PBE0-D3(BJ) against ωB97M-V": {"on_each_member's_sign": {"agree": 4, "disagree": 0}, "on_each_pair's_order": {"agree": 5, "disagree": 0, "too_close_to_tell": 1}, "mean_difference": 0.0125, "mean_absolute_difference_as_percent_of_the_mean_size": 0.6, "mean_absolute_difference_in_changes_between_members_as_percent_of_their_mean_size": 17.2}, "r²SCAN-D4 against ωB97M-V": {"on_each_member's_sign": {"agree": 4, "disagree": 0}, "on_each_pair's_order": {"agree": 5, "disagree": 0, "too_close_to_tell": 1}, "mean_difference": -0.188, "mean_absolute_difference_as_percent_of_the_mean_size": 5.2, "mean_absolute_difference_in_changes_between_members_as_percent_of_their_mean_size": 31.0}, "B2GP-PLYP-D3(BJ) against ωB97M-V": {"on_each_member's_sign": {"agree": 4, "disagree": 0}, "on_each_pair's_order": {"agree": 5, "disagree": 0, "too_close_to_tell": 1}, "mean_difference": 0.0, "mean_absolute_difference_as_percent_of_the_mean_size": 0.4, "mean_absolute_difference_in_changes_between_members_as_percent_of_their_mean_size": 13.8}, "CCSD(T) against ωB97M-V": {"on_each_member's_sign": {"agree": 4, "disagree": 0}, "on_each_pair's_order": {"agree": 5, "disagree": 0, "too_close_to_tell": 1}, "mean_difference": 0.0175, "mean_absolute_difference_as_percent_of_the_mean_size": 0.5, "mean_absolute_difference_in_changes_between_members_as_percent_of_their_mean_size": 12.6}}}]}